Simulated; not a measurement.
{"formula": "CsMgZn3P3", "space_group": "Pmm2", "property": "Bader charges", "method": {"name": "r²SCAN, with Bader's analysis of the density", "program": "our DFT code", "known_error": "In our tests on over 100 crystals, our DFT code's and VASP's mean charges of an element differed by 0.01 e in the median, and by about 0.3 e at most, in perchlorates, where our DFT code's match a calculation with all the electrons."}, "notes": ["Sites are numbered by element in the order of the structure's list, and are given only where an element's atoms differ by 0.05 e or more.", "A Bader charge is not an oxidation state: in a salt it's usually smaller, and in an alloy it also counts how the atoms share the space.", "Our own script averages the atoms' charges, and gives any maximum of the density on a bond between two like atoms of a non-metal or metalloid to those atoms."], "structure": {"cell": {"a": 4.078, "b": 4.179, "c": 10.462}, "sites": [["Cs", "1a", 0, 0, 0], ["Mg", "1c", 0.5, 0, 0.3558], ["Zn", "1b", 0, 0.5, 0.3481], ["Zn", "1b", 0, 0.5, 0.6561], ["Zn", "1c", 0.5, 0, 0.656], ["P", "1a", 0, 0, 0.5075], ["P", "1d", 0.5, 0.5, 0.2278], ["P", "1d", 0.5, 0.5, 0.7748]], "relaxed_in": "r²SCAN", "starting_structure": "a calculated one from the Open Quantum Materials Database"}, "values": {"mean_charges_e": {"Cs": 0.78, "Mg": 1.63, "Zn": 0.59, "P": -1.4}, "charges_of_unlike_sites_e": {"Zn1": 0.47, "Zn2": 0.65, "Zn3": 0.66, "P1": -1.52, "P2": -1.57, "P3": -1.11}, "mean_basin_volumes_Å3": {"Cs": 36.4, "Mg": 5.9, "Zn": 14.8, "P": 30.6}}, "ground_state": {"method": "r²SCAN", "program": "our DFT code", "energy_above_hull_meV_per_atom": 6, "magnetic_order": "none"}, "notes_on_the_results": {"notes": ["The remaining notes are on the crystal's structure and ground state.", "At its size, the gap in r²SCAN is typically 20 to 40% too narrow, by our tests, and can be under half the real one."]}, "run_times": {"this_property": ["Our DFT code, r²SCAN single point with Bader charges (8 atoms, 240 k-points): 29 s on 4 vCPUs (Intel Xeon)."]}}